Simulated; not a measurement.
{"formula": "Sc2ZrAu6", "space_group": "C2/m", "property": "electric field gradients and quadrupole couplings", "method": {"name": "r²SCAN", "program": "dft", "known_error": "These runs use's own PAW data, which differ from the ground state's."}, "notes": ["The gradients are for atoms at rest. Vzz is the tensor's principal value of largest size. A coupling is the size of eQVzz/h, for the isotope's tabulated quadrupole moment Q (Stone, IAEA, INDC(NDS)-0833, 2021). A site's number counts its element's sites in the structure's order.", "Spin–orbit coupling is left out, which can move the gradients at and beside Au. In our tests it moved some heavy elements' by next to nothing, and Bi's in Bi₂Se₃ by over half."], "caution": "Some of these results are doubtful; see the notes after them.", "values": {"sites": {"Sc": {"Vzz_1e21_V_per_m2": 0.82, "asymmetry": 0.41, "isotope": "45Sc", "quadrupole_coupling_size_MHz": 4.36, "highest_NQR_line_MHz": 0.919}, "Zr": {"Vzz_1e21_V_per_m2": 2.45, "asymmetry": 0.95, "isotope": "91Zr", "quadrupole_coupling_size_MHz": 10.4, "highest_NQR_line_MHz": 2.78}, "Au1": {"Vzz_1e21_V_per_m2": -10.5, "asymmetry": 0.37, "Vzz_axis": "towards a neighbouring Au", "isotope": "197Au", "quadrupole_coupling_size_MHz": 139, "highest_NQR_line_MHz": 70.8}, "Au2": {"Vzz_1e21_V_per_m2": -13.9, "asymmetry": 0.69, "Vzz_axis": "at 38° to its shortest bond (to Au)", "isotope": "197Au", "quadrupole_coupling_size_MHz": 184, "highest_NQR_line_MHz": 99.1}}}, "structure": {"cell": {"a": 5.007, "b": 15.403, "c": 5.021, "beta": 119.66}, "sites": [["Sc", "4g", 0, 0.166, 0], ["Zr", "2c", 0, 0, 0.5], ["Au", "4i", 0.3291, 0, 0.1683], ["Au", "8j", 0.1693, 0.3343, 0.3333]], "relaxed_in": "r²SCAN", "starting_structure": "a calculated one from the Alexandria database"}, "ground_state": {"method": "r²SCAN", "program": "dft", "energy_above_hull_meV_per_atom": 92, "magnetic_order": "none"}, "notes_on_the_results": {"notes": ["By Löwdin's projections in the DFT code, Au1's d orbitals hold 9.60 electrons, and dxy + dx²−y² − (dxz + dyz)/2 − dz² is +0.04, with z along the axis of Vzz; Au2's d orbitals hold 9.64 electrons, and dxy + dx²−y² − (dxz + dyz)/2 − dz² is +0.02, with z along the axis of Vzz. These counts move charge from anions to cations, so they compare only between sites with like neighbours, and to about 0.03 electron. A positive imbalance makes Vzz more positive, but uneven p orbitals, which aren't counted, often outweigh it.", "The gradient at Au1 and Au2 is less sure than the known error says. Those of linear gold(I) were 11 to 38% too small, and those of square-planar gold(III) up to 1.9 mm/s off, most of all where the measured one is near zero.", "At Sc and Zr, a coarser mesh of k-points may change the gradient by up to a quarter, or by 0.04 × 10²¹ V/m² where it is small.", "Where the asymmetry is near 1, Vzz's sign and axis say little."]}, "run_times": {"this_property": ["r²SCAN single point with electric field gradients (9 atoms, 2,808 k-points): 57 s on 16 vCPUs (Intel Xeon).", "r²SCAN single point with electric field gradients on a coarser k-mesh as a check (9 atoms, 1,404 k-points): 1.7 min on 16 vCPUs (Intel Xeon).", "r²SCAN single point (9 atoms, 600 k-points): 31 s on 16 vCPUs (Intel Xeon).", "Together these used 51 vCPU-minutes."]}}